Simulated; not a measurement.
{"formula": "Ca3Ti2O7", "space_group": "Cmc2_1", "property": "point defect", "of": {"defect": "interstitial Ti"}, "method": {"name": "r²SCAN supercell at one k-point, searched from several starting structures in PBEsol, relaxed in VASP, given its energies by single points in our DFT code, corrected for its size, and set against HSE06's band edges", "program": "VASP 6.6.1 for the supercells' structures, with our DFT code for their energies, our DFT code for the band edges and the permittivity, and pydefect 0.10.1 for the correction", "known_error": "This sort of defect wasn't checked systematically, but donors' levels deeper than 0.1 eV were 0.4 eV from measured ones on average, and anion vacancies' 0.6 eV; formation energies were 0.5 eV off for Schottky and Frenkel pairs, nearly all in halides, and a like calculation of neutral oxygen vacancies was 0.8 eV off. All those tests but the oxygen vacancies' had VASP's energies for the supercells, and not our DFT code's. The cells weren't relaxed again in our DFT code, which would usually change the energies only slightly."}, "notes": ["Charges from +4 to +2 were calculated, in a supercell of 96 atoms whose images lie 10.9 Å apart. There, at one mean-value k-point, away from Γ, VASP relaxed nine defect structures with PBEsol, and then, with r²SCAN, the best at each charge that the defect held. A relaxation stops, often at its first step in the second functional, once it is predicted to gain under 4 meV more in the first or 8 meV in the second, and that gain is counted. One that runs out of steps may have up to 50 meV left. The size correction (after Kumagai and Oba) uses a static permittivity of 25 to 100 by axis.", "Where Ti has a partly filled d or f shell, its levels are less sure, since r²SCAN misplaces such a shell.", "Only its likeliest places were calculated, so a lower one may have been missed. Only the nearest neighbours are listed, so longer bonds may be left out. In such a compound of Ti, HSE06's gap may be too wide as well as too narrow, and the levels' depths err with it. The edges' error also passes into the formation energies of charged states, and of those with a shallow or localised carrier.", "The remaining notes are on the crystal's structure and ground state.", "The gap in r²SCAN is typically 20 to 30% too narrow, by our tests."], "caution": "Some of these results are doubtful; see the notes after them.", "values": {"host_band_gap_eV": 4.06, "stable_charges": [4, 3, 2], "further_charges_may_be_stable": true, "transition_levels": [{"charges": "+4/+3", "above_valence_band_eV": 3.98, "below_conduction_band_eV": 0.08, "kind": "electron localised at the defect"}, {"charges": "+3/+2", "above_valence_band_eV": null, "below_conduction_band_eV": null}], "formation_energy_with_fermi_level_at_valence_band_top_eV": {"+4": -13.04, "+3": -9.06, "+2": null}, "formation_energy_with_fermi_level_in_mid_gap_eV": -4.91, "growth_for_these_energies": {"favours_the_defect": "most", "chemical_potentials_from_elements_at_0_K_eV": {"Ti": -0.45}, "in_equilibrium_with": ["the phases into which the crystal would decompose, in its place", "solid Ca₂TiO₄ (structure by analogy)", "solid TiO from the Materials Project"]}, "opposite_growth": {"chemical_potentials_from_elements_at_0_K_eV": {"Ti": -8.57}, "in_equilibrium_with": ["the phases into which the crystal would decompose, in its place", "O₂ gas at 1000 K and 1 bar", "solid Ca₂TiO₄ (structure by analogy)"], "adds_to_formation_energy_eV": 8.12}, "unpaired_electrons": {"+4": 0, "+3": 1}}, "structure": {"cell": {"a": 19.385, "b": 5.406, "c": 5.451}, "sites": [["Ca", "4a", 0, 0.2462, 0], ["Ca", "8b", 0.1876, 0.2415, 0.0761], ["Ti", "8b", 0.0996, 0.2499, 0.5438], ["O", "4a", 0, 0.3215, 0.5516], ["O", "8b", 0.0843, 0.0388, 0.2446], ["O", "8b", 0.1121, 0.4601, 0.824], ["O", "8b", 0.1976, 0.1861, 0.5164]], "relaxed_in": "r²SCAN", "starting_structure": "a calculated one from the Materials Project"}, "ground_state": {"method": "r²SCAN", "program": "our DFT code", "energy_above_hull_meV_per_atom": 11, "magnetic_order": "none"}, "notes_on_the_results": {"notes": ["Aligned by the mean electrostatic potential, HSE06's valence-band top lies 0.70 eV below r²SCAN's, and its conduction-band bottom 0.47 eV above r²SCAN's, whose gap is 2.89 eV with the supercell's settings. Unless it is said below, a deep level stays put while those edges move, so its depth changes by that edge's shift.", "The formation energies and levels are from single points in our DFT code with r²SCAN, at the same k-point, on the structures that VASP relaxed: the perfect cell's and the defect's at charges of +4, +3 and +2, and also as the trapped electron distorts it. The elements' energies are our DFT code's too, as the chemical potentials are. The structures, the spins, the orbitals that decide which states count and the band masses are VASP's. So are r²SCAN's own gap and band edges above.", "At the level (+4/+3) the electron is localised on a single Ti (one with 5 O neighbours). Its energy is taken from the orbital that it fills, in the distorted cell with that orbital empty, since r²SCAN would spread it out, and moves with the conduction-band bottom from r²SCAN to HSE06. The level (+3/+2) isn't given: a further electron may well be held like the one before it, but this method can't show how deeply. It isn't known whether the defect can turn negative.", "At a charge of +4, it has 5 O at 1.79 to 2.01 Å, and one Ca atom has moved 0.8 Å away from it. At a charge of +3 the defect has the localised electron. 80% of its orbital is on one Ti. The Ti's 5 bonds to O, of 1.79 to 2.01 Å, lengthen by between 0.01 and 0.15 Å.", "These energies put the crystal 11 meV per atom above its competing phases of other formulas, which is within the functional's error, so it is taken as level with them, which narrows the chemical potentials' range or fixes them. From its element at 0 K, whatever else that would form, it costs 0.45 eV less.", "These further numbers aren't settled. By r²SCAN's own states, at +4, +3 and +2, without the trapped one, the metastable (+3/+2) lies 0.42 eV below the conduction-band bottom. The distortion that traps the electron costs 1.22 eV, so that its light would peak at 2.76 eV.", "Whether a charge more negative than +2 is stable isn't known, since that turns on an energy that this method can't give.", "These numbers aren't settled, and are only for information. With the Fermi level at the valence-band top, the formation energy came out at −5.03 eV or less at a charge of +2, −0.98 eV or less at +1 and 3.08 eV or less at 0. A bound isn't a run's energy, but that of the next charge with a weakly bound carrier added.", "O₂ is taken as no richer than at 1000 K and 1 bar, and all else is at 0 K. With the Fermi level less than 3.26 eV above the valence-band top its energy is below zero, so it would form until it had pushed the Fermi level back."]}, "run_times": {"this_property": ["Our DFT code, r²SCAN single point, 6 runs: from 16 s (24 atoms, 36 k-points) to 90 s (97 atoms, 1 k-point, spin-polarised, charged cell) on 4 vCPUs, summing to 5.9 min.", "Our DFT code, HSE06 single point with band energies (24 atoms, 36 k-points, bands at 3 k-points): 1.9 min on 16 vCPUs (AMD EPYC).", "Our DFT code, r²SCAN single point with band energies, 2 runs (24 atoms, 72 k-points): 28 s (bands at 4 k-points) and 44 s (bands at 14 k-points) on 4 vCPUs.", "Our DFT code, r²SCAN DFPT Γ-point phonons, permittivity and Born charges with their ground state (24 atoms, 75 k-points, further k-points of its own for the field's response): 2.0 min on 16 vCPUs (AMD EPYC).", "pydefect, finite-size charge corrections, 20 runs: 2 to 11 s each on 4 vCPUs, summing to 61 s.", "Its runs, timed or not, include those on the perfect crystal, and any on an element, but not those behind its hull of competing phases."]}}